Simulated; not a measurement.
{"formula": "NiPd3Cu4", "space_group": "Immm", "property": "Bader charges", "method": {"name": "r²SCAN, with Bader's analysis of the density", "program": "our DFT code", "known_error": "In our tests on over 100 crystals, our DFT code's and VASP's mean charges of an element differed by 0.01 e in the median, and by about 0.3 e at most, in perchlorates, where our DFT code's match a calculation with all the electrons."}, "notes": ["Sites are numbered by element in the order of the structure's list, and are given only where an element's atoms differ by 0.05 e or more.", "A Bader charge is not an oxidation state: in a salt it's usually smaller, and in an alloy it also counts how the atoms share the space.", "Our own script averages the atoms' charges, and gives any maximum of the density on a bond between two like atoms of a non-metal or metalloid to those atoms.", "Electrons between the atoms, as in an electride, count as an atom's unless the density has a maximum there.", "The remaining notes are on the crystal's structure and ground state.", "r²SCAN can give a metal moments that are too large, or that the real one lacks, and can choose the wrong order."], "caution": "The crystal's structure or ground state is in some doubt; see the notes after the results.", "structure": {"cell": {"a": 2.745, "b": 4.283, "c": 17.363}, "sites": [["Ni", "2a", 0, 0, 0], ["Pd", "2c", 0.5, 0.5, 0], ["Pd", "4j", 0.5, 0, 0.3615], ["Cu", "4i", 0, 0, 0.2351], ["Cu", "4j", 0.5, 0, 0.1155]], "relaxed_in": "r²SCAN", "starting_structure": "a calculated one from the Alexandria database"}, "values": {"mean_charges_e": {"Ni": 0.13, "Pd": -0.24, "Cu": 0.15}, "charges_of_unlike_sites_e": {"Pd1": -0.19, "Pd2": -0.26}, "mean_basin_volumes_Å3": {"Ni": 11.1, "Pd": 15.3, "Cu": 11.3}}, "ground_state": {"method": "r²SCAN", "program": "our DFT code", "energy_above_hull_meV_per_atom": 92, "magnetic_order": "ferromagnetic", "kind_of_order_is_decided_in_this_method": false}, "notes_on_the_results": {"notes": ["The remaining notes are on the crystal's structure and ground state.", "The magnetic order is undecided, since the lowest states are too close to rank with confidence."]}, "run_times": {"this_property": ["Our DFT code, r²SCAN single point with Bader charges (8 atoms, 960 k-points, spin-polarised): 27 s on 16 vCPUs (AMD EPYC)."]}}